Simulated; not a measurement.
{"formula": "Tl2ReI2Cl4", "space_group": "C2/m", "property": "band gap", "method": {"name": "HSE06, without phonons or spin–orbit coupling", "program": "dft", "known_error": "In our one test on a magnet of a 4d or 5d metal HSE06's gap was about 2 eV wider than the measured one, and in 44 magnetic insulators of 3d metals it missed by 0.7 eV on average."}, "notes": ["Whether the gap is direct is judged in the zone of the magnetic cell, which is twice as large as the crystal's primitive cell and folds its bands.", "Spin–orbit coupling, which is left out, may change this gap.", "The remaining notes are on the crystal's structure and ground state.", "The magnetic orders were compared without spin–orbit coupling, which is strong on Re, and can change which is lowest.", "r²SCAN+rVV10 can choose the wrong magnetic order, or give one to a crystal that really has none."], "values": {"band_gap_eV": 2.4, "gap_type": "indirect", "least_direct_gap_eV": 2.45, "band_gap_with_spin_orbit_eV": null}, "structure": {"cell": {"a": 12.802, "b": 7.081, "c": 7.187, "beta": 124.34}, "sites": [["Tl", "4i", 0.25, 0, 0.7942], ["Re", "2a", 0, 0, 0], ["I", "4i", 0.2555, 0, 0.3081], ["Cl", "8j", 0.0221, 0.2347, 0.7917]], "relaxed_in": "r²SCAN+rVV10", "starting_structure": "a calculated one from the Alexandria database"}, "ground_state": {"method": "r²SCAN+rVV10", "program": "dft", "energy_above_hull_meV_per_atom": 16, "band_gap_eV": 1.59, "band_gap_with_spin_orbit_eV": 1.39, "magnetic_order": "antiferromagnetic"}, "notes_on_the_results": {"notes": ["HSE06 with spin–orbit coupling isn't set up here for magnets. The change that the coupling makes in r²SCAN+rVV10 would leave a gap of 2.20 eV, but what it does to this partly filled shell there needn't hold in HSE06."]}, "run_times": {"this_property": ["HSE06 single point with band energies (18 atoms, 18 k-points, bands at 7 k-points, spin-polarised): 70 s on 16 vCPUs (Intel Xeon)."]}}